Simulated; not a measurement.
{"formula": "BiCrSnO6", "space_group": "P4_2nm", "property": "relaxed structure and formation energy", "method": {"name": "r²SCAN+U (U = 1 eV on Cr)", "program": "dft", "known_error": "On oxides and halides with a U in our tests, it missed measured formation enthalpies by 0.03 eV per atom and volumes by 1% on average. Its competing phases and elements may have used any of our builds. Put on one zero, their energies agreed within 0.13 meV per atom in nine of ten, but about one magnetic run in fifty ended in another state."}, "notes": ["A learned potential took the relaxation's first steps, and DFT finished it. No distortion of lower symmetry was looked for, except any that an order of spins or orbitals brings, so the crystal may be unstable against one.", "The values with spin–orbit coupling rest on a further run, with no atom moved and the spins started along c. All the others leave it out. In our tests on four compounds of Pb, formation energies lay 0.12 eV per atom below measured enthalpies on average without the coupling, and 0.03 below with it.", "The hull is built from a list of measured and predicted phases of these elements, in the same method. Most of those were relaxed by a learned potential and then loosely by DFT, which in a few left the potential's cell as it was.", "The energies of the metals with a U, and of O₂, F₂ and Cl₂, each have a shift that is fitted to measured formation enthalpies.", "A label such as O1 counts that element's sites, in the structure's order.", "Our list of phases has no other structure of this formula, so none was compared.", "Its gap is called direct or indirect in the zone of the magnetic cell, which is twice as large as the crystal's primitive cell and folds its bands.", "In our tests on oxides, the gap in r²SCAN with a U missed measured ones by 0.5 eV on average, and was about as often too wide as too narrow.", "r²SCAN+U can choose the wrong magnetic order, or give one to a crystal that really has none."], "caution": "Some of these results are doubtful; see the notes after them.", "structure": {"cell": {"a": 4.735, "c": 9.557}, "sites": [["Bi", "2a", 0, 0, 0], ["Cr", "2a", 0, 0, 0.3334], ["Sn", "2a", 0, 0, 0.6674], ["O", "4c", 0.1861, 0.1861, 0.4964], ["O", "4c", 0.1921, 0.1921, 0.1744], ["O", "4c", 0.2016, 0.2016, 0.8306]], "relaxed_in": "r²SCAN+U (U = 1 eV on Cr)", "before_relaxation": {"source": "a calculated one from the Alexandria database", "space_group": "P4_2nm", "cell": {"a": 4.815, "c": 9.719}, "sites": [["Bi", "2a", 0, 0, 0], ["Cr", "2a", 0, 0, 0.3333], ["Sn", "2a", 0, 0, 0.6673], ["O", "4c", 0.1847, 0.1847, 0.4966], ["O", "4c", 0.1923, 0.1923, 0.1746], ["O", "4c", 0.2011, 0.2011, 0.8298]]}}, "values": {"formation_energy_eV_per_atom": -1.706, "energy_above_hull_meV_per_atom": 82, "band_gap_eV": 0.67, "gap_is_direct": true, "least_direct_gap_eV": 0.67, "density_g_per_cm3": 7.37, "volume_Å3_per_atom": 11.91, "magnetic_order": "antiferromagnetic", "kind_of_order_is_decided_in_this_method": true, "net_moment_μB_per_formula_unit": 0.0, "formation_energy_with_spin_orbit_eV_per_atom": -1.651, "band_gap_with_spin_orbit_eV": 0.71, "dimensions_of_bonding": 3, "is_polar": true, "nearest_neighbours_Å": {"Cr–O": 1.99, "Sn–O": 2.05, "Bi–O": 2.1}, "neighbours": {"Bi": "6 O (2 at 2.10 and 4 at 2.11 Å) [BiO₆ octahedron, angles 75 to 103°]", "Cr": "6 O (4 at 1.99 and 2 at 2.00 Å) [CrO₆ octahedron, angles 77 to 101°]", "Sn": "6 O (2 at 2.05 and 4 at 2.06 Å) [SnO₆ octahedron, angles 75 to 102°]", "O1": "1 Cr at 1.99 Å, 1 Sn at 2.05 Å and 1 Bi at 2.10 Å", "O2": "1 Cr at 1.99 Å, 1 Sn at 2.06 Å and 1 Bi at 2.11 Å", "O3": "1 Cr at 2.00 Å, 1 Sn at 2.06 Å and 1 Bi at 2.11 Å"}, "shortest_distances_of_other_pairs_Å": {"Bi–Sn": 3.18, "Bi–Cr": 3.19, "Cr–Sn": 3.19}, "lowest_mixture_of_other_formulas": [{"formula": "Bi6Cr2O15", "space_group": "Ccc2", "share_of_atoms": 0.383, "formation_energy_eV_per_atom": -1.566, "structure_is_from": "the Materials Project"}, {"formula": "SnO2", "space_group": "P4_2/mnm", "share_of_atoms": 0.333, "formation_energy_eV_per_atom": -1.968, "structure_is_from": "the Materials Project"}, {"formula": "CrO2", "space_group": "P4_2/mnm", "share_of_atoms": 0.167, "formation_energy_eV_per_atom": -2.077, "structure_is_from": "the Materials Project"}, {"formula": "Bi2Cr4O15", "space_group": "P-1", "share_of_atoms": 0.117, "formation_energy_eV_per_atom": -1.592}], "energy_above_that_mixture_meV_per_atom": 82}, "notes_on_the_results": {"notes": ["Through its 6 O, Bi shares edges with 1 Cr and 1 Sn, and corners with 4 Cr and 4 Sn. Through its 6 O, Cr shares edges with 1 Bi and 1 Sn, and corners with 4 Bi and 4 Sn. Through its 6 O, Sn shares edges with 1 Bi and 1 Cr, and corners with 4 Bi and 4 Cr.", "The formation energy is relative to rhombohedral Bi, Cr's fitted energy, grey Sn and O₂'s fitted energy.", "Occupations of the d shells' natural orbitals, out of 1 for each spin, with U = 1 eV on Cr: Cr, majority 0.98, 0.97, 0.95, 0.30, 0.29 and minority 0.24, 0.23, 0.09 × 2, 0.05.", "Spin–orbit coupling changes the gap by at most a third, and on average narrows the direct gaps by under a third of the least one, so the bands are taken not to be inverted by it. Its band edges weren't searched for again with spin–orbit coupling, so its gap with that may be too wide."]}, "run_times": {"relaxation_and_ground_state": ["The learned potential PET-OMat, first guess at the structure, which DFT may not use (18 atoms): 11 s on 4 vCPUs (AMD EPYC).", "r²SCAN+U single point, 9 runs (18 atoms): from 15 s (100 k-points, light settings) to 54 s (200 k-points, spin-polarised) on 4 vCPUs (AMD EPYC), summing to 4.7 min.", "r²SCAN+U single point, 8 runs (spin-polarised): from 14 s (36 atoms, 75 k-points, light settings) to 64 s (36 atoms, 100 k-points) on 16 vCPUs (AMD EPYC), summing to 3.5 min.", "r²SCAN+U search for the lowest filling of the orbitals (18 atoms, 18 k-points, spin-polarised, light settings): 27 s on 4 vCPUs (AMD EPYC).", "r²SCAN+U relaxation (18 atoms, 100 k-points, spin-polarised, 5 steps): 17 s on 16 vCPUs (AMD EPYC).", "r²SCAN+U single point with band energies, 3 runs (36 atoms, spin-polarised): from 16 s (32 k-points, bands at 6 k-points) to 53 s (100 k-points, bands at 34 k-points) on 16 vCPUs (AMD EPYC), summing to 98 s.", "r²SCAN+U+SOC single point with band energies (36 atoms, 32 k-points, bands at 6 k-points): 3.2 min on 16 vCPUs (AMD EPYC).", "Together these used 2.7 vCPU-hours."]}}